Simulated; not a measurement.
{"material": "amorphous Al₆₂La₃₁Sc₇ oxide", "nominal_atomic_percent": {"Al": 24.8, "La": 12.4, "O": 60.0, "Sc": 2.8}, "how_its_cells_were_made": "The learned potential PET-MAD-S 1.6 cooled 6 melts of about 100 atoms (starting temperature 3400 to 4300 K) at 75 to 95 K/ps, with its pressure corrected to DFT's, to 45% of their starting temperature, and then to 300 K in a few ps. VASP, in r²SCAN+rVV10 without spin, then relaxed each glass's atoms and volume at 0 K. Springs kept the hot anions from pairing. So fast a quench leaves more disorder than a real glass has, and the composition may really crystallise or unmix.", "cell": "Number 6 of 6. One cell's values scatter about the glass's.", "atoms_in_the_cell": {"Al": 25, "La": 12, "O": 60, "Sc": 3}, "structure": {"method": "A learned potential's quench, last relaxed in r²SCAN+rVV10 by our DFT code.", "cubic_cell_side_angstrom": 10.884, "positions_angstrom": {"Al": [[9.08, 8.63, 3.68], [4.7, 2.25, 8.75], [2.92, 0.0, 7.07], [8.77, 7.99, 6.69], [0.17, 1.02, 5.91], [6.14, 9.62, 5.7], [0.68, 6.56, 10.65], [10.18, 3.86, 6.47], [6.33, 9.1, 2.38], [2.72, 1.33, 0.39], [3.46, 9.01, 4.52], [0.47, 0.38, 8.93], [9.53, 5.95, 5.1], [8.15, 10.57, 0.09], [1.34, 9.65, 0.41], [9.97, 8.59, 9.21], [9.49, 2.81, 9.55], [8.27, 0.65, 4.66], [4.26, 5.28, 7.92], [6.27, 6.43, 5.94], [9.13, 3.77, 3.36], [0.58, 3.77, 1.14], [3.38, 4.05, 1.77], [1.68, 10.86, 3.0], [4.74, 8.65, 7.86]], "La": [[3.74, 7.41, 10.71], [8.94, 6.46, 1.45], [2.43, 3.75, 5.11], [5.81, 5.86, 2.41], [1.8, 3.54, 8.9], [7.65, 5.21, 8.79], [6.47, 3.28, 5.68], [6.9, 2.43, 1.1], [1.25, 7.0, 3.07], [1.66, 7.23, 7.16], [7.6, 0.4, 7.86], [4.65, 0.96, 3.66]], "O": [[9.97, 7.14, 10.21], [7.8, 4.4, 2.29], [0.61, 2.71, 6.33], [5.32, 8.95, 9.61], [9.49, 3.83, 8.06], [7.56, 9.14, 0.92], [7.88, 9.39, 6.06], [5.86, 5.2, 7.19], [10.8, 3.53, 10.42], [7.85, 7.55, 8.3], [8.91, 1.0, 0.87], [2.99, 10.28, 0.23], [4.93, 3.3, 2.2], [0.42, 9.68, 9.75], [2.25, 3.2, 0.69], [2.42, 9.29, 3.12], [5.15, 8.09, 1.55], [3.4, 1.56, 7.77], [1.06, 0.2, 7.23], [4.42, 2.74, 5.08], [1.55, 1.32, 9.92], [10.32, 8.24, 7.56], [0.41, 5.54, 1.15], [9.91, 5.49, 3.45], [2.78, 1.16, 2.25], [2.31, 4.64, 3.06], [4.18, 6.95, 8.4], [8.06, 6.37, 6.09], [8.64, 9.66, 9.55], [0.63, 0.72, 4.22], [10.2, 8.09, 2.43], [6.99, 6.32, 10.78], [9.29, 1.02, 6.03], [6.6, 0.62, 5.2], [2.66, 7.53, 5.05], [5.5, 10.21, 7.27], [0.05, 5.44, 6.12], [5.89, 10.86, 1.9], [3.05, 9.24, 7.74], [9.8, 7.76, 5.05], [5.51, 7.95, 6.3], [6.79, 0.5, 10.19], [3.24, 10.61, 5.33], [9.81, 1.21, 8.91], [6.24, 2.36, 7.88], [4.38, 1.58, 10.46], [4.18, 3.95, 9.06], [5.25, 9.35, 4.1], [2.81, 5.0, 6.98], [10.51, 3.01, 2.4], [0.56, 10.67, 1.62], [8.95, 4.01, 5.2], [5.83, 5.42, 4.61], [3.89, 5.58, 1.11], [1.52, 7.89, 0.62], [8.93, 10.37, 3.55], [7.98, 3.38, 10.22], [7.48, 7.91, 3.2], [8.34, 2.05, 3.52], [1.67, 6.0, 9.37]], "Sc": [[7.11, 8.16, 10.03], [9.99, 0.98, 2.48], [5.06, 10.56, 0.03]]}}, "density": {"method": "The volume that VASP's r²SCAN+rVV10 gave after the learned potential's quench.", "known_error": "It was 4% from the measured density (root mean square) in 45 oxide glasses and dense films.", "g_per_cm3": 4.43}, "thermal_conductivity": {"method": "Calculated by the harmonic theory of Allen and Feldman, in r²SCAN+rVV10 without spin, by our plane-wave PAW DFT code. That relaxed the cell's atoms again at its volume, to 0.003 eV/Å, and found its force constants by perturbation theory, at 500 eV and Γ. They were interpolated to 4×4×4 wavevectors, with the long-ranged forces of the Born charges. A mode's diffusivity sums its couplings to the others by the heat flux, and we gave that sum's delta function a Gaussian's standard deviation of 1.3 meV, which is four spacings of the lower half of the modes. The modes have Bose–Einstein statistics, and the structure is frozen at every temperature. Anharmonicity, the long free paths of sound waves, any electrons' heat and a film's interfaces are left out.", "known_error": "It usually reads low, and it failed its check on films. For about 55 bulk oxide glasses at room temperature, it gave a median 0.8 of the measured value, and 0.65 to 1.1 for eight in ten. About a quarter of those were measured as diffusivities, which we multiplied by our own heat capacities. For 19 oxide and nitride films the median was 0.8 too, but that range was 0.5 to 1.6, and it predicted the changes between one laboratory's films no better than assuming none. In–Zn and In–Ga–Zn oxides read 0.45 to 0.75, and no oxide of Hf or Zr could be checked. Other temperatures are nearly unchecked, and the cold values can be much lower still, as Si₃N₄'s was at 100 K.", "at_300_k_w_per_m_k": 0.936, "along_x_y_and_z_at_300_k_w_per_m_k": [0.872, 0.972, 0.965], "by_temperature_w_per_m_k": {"100 K": 0.411, "150 K": 0.607, "200 K": 0.754, "250 K": 0.86, "300 K": 0.936, "400 K": 1.03, "500 K": 1.09, "600 K": 1.12}}, "dielectric_response": {"method": "Perturbation theory in r²SCAN+rVV10 by our DFT code, on a shifted 2×2×2 mesh, with the ions' part from the harmonic modes at Γ. One soft mode can dominate that part in a cell.", "known_error": "These weren't themselves checked against measurements. In 356 oxide cells both constants were a median 2% above those of a method in VASP, whose static constant erred by about 25% against measured oxides. That one was 1.6 to 1.8 times too high for five of nine films with much La or Zr, and only 0.4 to 0.6 of the four highest measured constants, those of Nb₂O₅, SrTa₂O₆, LaLuO₃ and a bismuth borate.", "electronic_dielectric_constant": 3.4, "static_dielectric_constant": 14.6, "mean_born_charges_e": {"Al": 2.75, "La": 3.99, "O": -2.11, "Sc": 3.44}}, "run_times": ["r²SCAN+rVV10 relaxation, perturbation theory with a field and Allen–Feldman sums in our DFT code (100 atoms): 453 s on 16 vCPUs (AMD EPYC)."]}